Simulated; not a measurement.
{"formula": "Zr3TeI7", "space_group": "P3m1", "property": "a calculation that gave no result", "of": {"calculation": "magnetocrystalline anisotropy", "settings": {"functional": "r2SCAN", "self-consistent": false}}, "method": {"name": "magnetocrystalline anisotropy, for the crystal as relaxed in r²SCAN+rVV10", "program": "dft"}, "notes": ["The remaining notes are on the crystal's structure and ground state.", "Without a U, the gap in r²SCAN+rVV10 of a compound with moments on an open d shell can be several times too narrow.", "r²SCAN+rVV10 can choose the wrong magnetic order, or give one to a crystal that really has none."], "structure": {"cell": {"a": 8.063, "c": 6.976}, "sites": [["Zr", "3d", 0.1444, 0.8556, 0], ["Te", "1a", 0, 0, 0.286], ["I", "1b", "1/3", "2/3", 0.767], ["I", "3d", 0.5002, 0.4998, 0.2273], ["I", "3d", 0.831, 0.169, 0.735]], "relaxed_in": "r²SCAN+rVV10", "starting_structure": "a calculated one from the Alexandria database"}, "ground_state": {"method": "r²SCAN+rVV10", "program": "dft", "energy_above_hull_meV_per_atom": 9, "magnetic_order": "ferromagnetic"}, "notes_on_the_results": {"notes": ["The anisotropy is not settled, since the spins' response to spin–orbit coupling could not be solved in second variation. Self-consistent runs, which don't need that response, weren't made."]}, "run_times": {"this_calculation": ["r²SCAN single point with force-theorem magnetic anisotropy, stopped by an error (11 atoms, 48 k-points, spin-polarised): 1.8 min on 16 vCPUs (Intel Xeon).", "r²SCAN single point (11 atoms, 48 k-points, spin-polarised): 2.1 min on 4 vCPUs (Intel Xeon).", "pymatgen, Ewald sums of magnetic dipoles: 1 s on 4 vCPUs (Intel Xeon).", "Together these used 37 vCPU-minutes."]}}